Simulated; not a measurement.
{"formula": "BaAu5", "space_group": "P6/mmm", "property": "electron–phonon coupling and superconductivity", "method": {"name": "Harmonic phonons and their coupling to the electrons by linear response in r²SCAN, without spin–orbit coupling, and then the isotropic Eliashberg equations, with an assumed μ* of 0.13, the conventional value (arXiv:cond-mat/9604124), which we take at the phonons' root mean square energy", "program": "dft", "known_error": "In our tests on 39 superconductors it gave 0.3 to 5.5 times the measured transition temperature, and typically 1.3 times, on 20 its λ was typically 1.5 times the value inferred from experiment, and a few metals that hardly superconduct, or don't, got transitions of up to 12 K."}, "notes": ["The mesh of phonons stands for a supercell 12 Å wide. The electrons' smearing of 0.4 eV, with which the phonons were calculated, can hide a weak charge-density wave. For the sums over the Fermi surface, the phonons and their coupling were interpolated onto a much denser mesh.", "Our own script gets the gap at 0 K, which is Δ and not 2Δ, from the isotropic transition by Mitrović's fit, the coherence length from that gap, and the penetration depth from λ and the plasma energy, as means over directions for a crystal without defects."], "caution": "Some of these results are doubtful; see the notes after them.", "values": {"electron_phonon_coupling_lambda": 0.71, "lambda_by_the_element_that_moves": {"Ba": 0.08, "Au": 0.63}, "three_lowest_branches_share_of_lambda_percent": 45, "most_strongly_coupled_share_of_the_zone_that_gives_half_of_lambda_percent": 39, "superconducting_temperature_K": 1.8, "superconducting_temperature_at_other_mu_star_K": {"0.10": 2.4, "0.16": 1.3}, "superconducting_temperature_anisotropic_K": 1.9, "superconducting_temperature_by_mcmillans_formula_K": 2.0, "superconducting_temperature_by_allen_and_dynes_formula_K": 2.0, "superconducting_gap_meV": 0.28, "gap_spread_percent": 30, "london_penetration_depth_nm": 46, "coherence_length_nm": 320, "sommerfeld_coefficient_with_phonon_enhancement_mJ_per_K2_per_mol_of_formula_units": 12, "states_of_both_spins_at_fermi_level_per_eV_per_atom": 0.5, "plasma_energy_eV": 5.6, "root_mean_square_fermi_speed_1e6_m_per_s": 0.73, "coupling_weighted_logarithmic_mean_phonon_energy_meV": 6.1, "coupling_weighted_root_mean_square_phonon_energy_meV": 7.5, "lambda_times_mean_square_phonon_energy_meV2": 40, "phonon_energy_below_which_half_of_lambda_lies_meV": 5.7, "highest_phonon_energy_meV": 21}, "measured": ["Measured: superconducting temperature 0.7 K."], "structure": {"cell": {"a": 5.829, "c": 4.538}, "sites": [["Ba", "1a", 0, 0, 0], ["Au", "2c", "1/3", "2/3", 0], ["Au", "3g", 0.5, 0, 0.5]], "relaxed_in": "r²SCAN", "starting_structure": "a measured one from the Crystallography Open Database"}, "ground_state": {"method": "r²SCAN", "program": "dft", "energy_above_hull_meV_per_atom": 0, "magnetic_order": "none"}, "notes_on_the_results": {"notes": ["The anisotropic transition temperature is from equations that let the gap vary over the Fermi surface, and follow the density of states away from the Fermi level. At a quarter of that temperature, the middle 90% of the states at the Fermi level have gaps of 0.24 to 0.32 meV, a spread of 30% of their mean.", "With an eighth of the points on the mesh for the Fermi surface, λ comes out within 1%, and the transition within 0.1 K. The full mesh's density of states is within 3% of the converged one. The phonons' own mesh wasn't refined. At q = (0, 0, 0.5) and q = (0.5, 0, 0.5) in the reciprocal axes of the cell that is given, where a distortion would double the primitive cell, the phonons are merely interpolated, so an instability there could be missed.", "The Fermi level lies on a narrow peak, where the density of states is 25% above its mean over about 0.2 eV either way. The smeared phonons don't feel that peak, and scattering would wash it out, so λ may be too high. Spin–orbit coupling is left out, which may matter with Au."]}, "run_times": {"this_property": ["r²SCAN single point, 2 runs (6 atoms): 4 s (80 k-points) and 14 s (891 k-points) on 4 vCPUs (Intel Xeon).", "r²SCAN relaxation (6 atoms, 392 k-points, 3 steps): 13 s on 4 vCPUs (Intel Xeon).", "r²SCAN DFPT electron–phonon coupling with its ground state, Boltzmann resistivity and Eliashberg equations (6 atoms, 324 k-points, 12-point q-mesh, 6,144-point fine k- and q-mesh): 4.1 min on 60 vCPUs (AMD EPYC).", "Together these used 4.1 vCPU-hours."]}}